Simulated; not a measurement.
{"property": "formation energy and charge levels of a defect in a 2D semiconductor or insulator", "host": "monolayer MoS₂ (2H) under 2% biaxial compression", "formula": "MoS2", "defect": "S on a site of Mo", "symbol": "S_Mo", "series": ["Atoms on a site of Mo, in monolayer MoS₂ under 2% biaxial compression, with what is put in changing", "S_Mo in monolayer MoS₂, with the biaxial strain changing"], "method": "Plane-wave PAW DFT in our DFT code, on a free-standing monolayer that repeats only in its plane, with no symmetry and no vibrations. r²SCAN+rVV10 made 79 rough relaxations in a cell of 48 sites at one k-point, from different sites, remade bonds, random moves and net spins, and from the lowest neutral shapes among 120 relaxations in the learned potential PET-MAD and in another. r²SCAN+rVV10 relaxed the lowest few at each charge in the main cell of 108 sites at Γ, and HSE06, which has no dispersion here, relaxed the lowest few of those, and each charge's shape at the next. r²SCAN+rVV10 also tried HSE06's lowest. rev-vdW-DF2 relaxed only r²SCAN+rVV10's lowest, or failing that HSE06's. Each of these three functionals has its own lattice, which is strained and held. Forces were brought under 0.025 eV/Å. The charges from −2 to +2 were tried. The screened hybrid is a single point on HSE06's structure. It is r²SCAN with a share of exact exchange that follows the sheet's calculated screening, from 6% at short range to 100% at long range. Spin–orbit coupling is only in the values that name it, which are single points with any moment along the normal. Each listed charge's lowest state in the main cell was tested by our DFT code's search for lower electronic states. A charged cell is corrected to a lone defect by our own form of the dielectric-slab correction (after Komsa and others, Phys. Rev. X 4, 031044), with r²SCAN+rVV10's static polarisabilities and the far atoms' potentials.", "lab_check_and_known_error": "This kind missed its lab check for levels, sites and ionisation energies, and passed it for the type of doping. The levels were measured by tunnelling in Mo and W dichalcogenides on substrates, while these sheets are free, and are themselves uncertain by 0.1 to 0.35 eV. With spin–orbit shifts added, HSE06's one-electron levels missed 21 measured depths by 0.30 eV on average (14% of the gap, against a mark of 10%), mostly by being shallower, and ordered 87% of clearly different pairs rightly. Its charge transition levels missed 12 by 0.29 eV (15%), the screened hybrid's by 0.27 (14%), and both ordered only 55% rightly. HSE06 had the measured type of doping in 24 of 26 cases, and the site, shape or spin in 10 of 14, some of them measured on thicker crystals, and two hosts' ionisation energies missed by 3% on average. Before doubtful measurements were set aside those were 25 of 29, 10 of 15 and, for three hosts, 6%. No formation energy was checked against a measurement. In r²SCAN+rVV10, and mostly in Mo and W dichalcogenides, a cell about twice as large moved formation energies and levels by 0.02 eV on average (under 1% of the mean energy or gap), though a shallow carrier's can move by 0.2. In that functional VASP repeated 49 formation energies to 0.02 eV on average (0.7% of their mean size), and 99 levels to under 0.01 eV (0.3% of the gap). In 59 cases from across this kind, a search with three times the starts found an HSE06 state that was over 0.1 eV lower (4% of a typical gap) at 10 of 195 charges, by up to 0.85 eV, though at none in a Mo or W dichalcogenide.", "definitions": "A defect counts as named while its guests stay near their sites and no other atom leaves its own by most of a bond. Other defects of the same atoms, such as swaps, weren't searched in full. Charge transition levels are thermodynamic, between the lowest shapes and spins found at each charge, and include the weakly screened energy of charging a sheet in vacuum. Of the band gaps, only the screened hybrid's and G₀W₀'s have that energy too, so a level just beyond another method's edge (a negative depth) can be inside a free sheet's gap. The screened hybrid's depths can be a few tenths of an eV too large, as its gap is mostly wider than G₀W₀'s and lacks spin–orbit coupling. A substrate or a dielectric would narrow the gap, and make donors and acceptors shallower. A carrier spreads over the cell if its mean weight on the outer half of the atoms is over 60% of that on all. A charge that is only such a carrier isn't counted, and a method that doesn't hold a charge has no value for its levels. A defect that is positive at mid-gap acts as a donor, and one that is negative as an acceptor, while a neutral one may still be a deep trap. There two charges are given where a level lies within 0.1 eV, and a neutral defect's spread carrier counts as given up. The screening length is 2π times the in-plane polarisability. One-electron levels are Kohn–Sham eigenvalues above that method's valence band, aligned by the far atoms with no charge correction. They're among the ten bands on either side of the last filled one, less those that spread over the cell. Without spin or spin–orbit coupling each holds two electrons. HSE06's solid reservoirs have r²SCAN+rVV10's cells, which are scaled to its own minimum unless they hold layers, chains or molecules. In a limit that is rich in one of the host's elements, the monolayer sets the other's, and no further compound is considered. A method in which the monolayer is unstable against its elements has no such limits. Heights count from the bent sheet, and nearest atoms are in Å from the defect's middle, with z along the normal. Moments are Hirshfeld's. A small v is a vacancy.", "notes": ["S_Mo(0) has opposed moments in HSE06, which favours them, so it may be a broken-symmetry stand-in for the true spin state. Its largest moment is 0.2 μB there, and 0.0 in r²SCAN+rVV10.", "S_Mo(-2) is counted, in r²SCAN+rVV10 and the runs that start from it, with another shape. There: One S lies 0.67 Å sideways from a site of Mo, with 4 S at 2.27 Å and 2 Mo at 2.59 Å. From it, that site's other neighbours are 2 S at 2.99 Å.", "In HSE06 the level to the charge +2 lies well inside the valence band, and isn't listed.", "In the screened hybrid the charge -2 is stable over less than 0.15 eV, which is within the method's error."], "host_values": {"lattice_constants_Å": {"HSE06": [3.087], "r²SCAN+rVV10": [3.109], "rev-vdW-DF2": [3.107]}, "bonds_in_HSE06_Å": {"Mo–S": [2.37]}, "band_gap_eV": {"HSE06": 2.5, "screened hybrid": 3.01, "r²SCAN+rVV10": 2.03, "rev-vdW-DF2": 1.81, "r²SCAN+rVV10 with spin–orbit coupling": 1.92}, "valence_band_from_the_vacuum_eV": {"HSE06": -6.28, "screened hybrid": -6.58, "r²SCAN+rVV10": -6.1, "rev-vdW-DF2": -6.07, "r²SCAN+rVV10 with spin–orbit coupling": -6.03}, "static_screening_length_in_r²SCAN+rVV10_Å": 41.1, "formation_energy_eV_per_formula_unit": {"HSE06": -2.88, "r²SCAN+rVV10": -2.73, "rev-vdW-DF2": -2.64}}, "formation_energy_when_neutral_eV": {"from α-S and bcc Mo": {"HSE06": 7.63, "r²SCAN+rVV10": 6.96, "rev-vdW-DF2": 6.51}, "Mo-rich": {"HSE06": 9.07, "r²SCAN+rVV10": 8.33, "rev-vdW-DF2": 7.83}, "S-rich": {"HSE06": 4.75, "r²SCAN+rVV10": 4.23, "rev-vdW-DF2": 3.87}}, "charge_with_the_Fermi_level_at_mid_gap": {"HSE06": "0", "screened hybrid": "0", "r²SCAN+rVV10": "0", "rev-vdW-DF2": "0"}, "charges_stable_within_the_gap": {"HSE06": [1, 0, -1], "screened hybrid": [1, 0, -1, -2]}, "charge_transition_levels": [{"transition": "(+1/0)", "from_the_vacuum_eV": {"HSE06": -6.0, "screened hybrid": -6.01, "r²SCAN+rVV10": -6.02, "rev-vdW-DF2": -6.1, "r²SCAN+rVV10 with spin–orbit coupling": -6.02}, "above_the_valence_band_eV": {"HSE06": 0.28, "screened hybrid": 0.57, "r²SCAN+rVV10": 0.08, "rev-vdW-DF2": -0.03, "r²SCAN+rVV10 with spin–orbit coupling": 0.01}, "below_the_conduction_band_eV": {"HSE06": 2.22, "screened hybrid": 2.44, "r²SCAN+rVV10": 1.95, "rev-vdW-DF2": 1.84, "r²SCAN+rVV10 with spin–orbit coupling": 1.91}}, {"transition": "(0/-1)", "from_the_vacuum_eV": {"HSE06": -4.79, "screened hybrid": -4.79, "r²SCAN+rVV10": -4.76, "rev-vdW-DF2": -4.77, "r²SCAN+rVV10 with spin–orbit coupling": -4.76}, "above_the_valence_band_eV": {"HSE06": 1.49, "screened hybrid": 1.78, "r²SCAN+rVV10": 1.34, "rev-vdW-DF2": 1.29, "r²SCAN+rVV10 with spin–orbit coupling": 1.27}, "below_the_conduction_band_eV": {"HSE06": 1.01, "screened hybrid": 1.23, "r²SCAN+rVV10": 0.68, "rev-vdW-DF2": 0.52, "r²SCAN+rVV10 with spin–orbit coupling": 0.65}}, {"transition": "(-1/-2)", "caution": "Some of these results are doubtful; see the notes after them.", "from_the_vacuum_eV": {"HSE06": -3.66, "screened hybrid": -3.61, "r²SCAN+rVV10": -3.63, "rev-vdW-DF2": -3.74, "r²SCAN+rVV10 with spin–orbit coupling": -3.63}, "above_the_valence_band_eV": {"HSE06": 2.63, "screened hybrid": 2.97, "r²SCAN+rVV10": 2.47, "rev-vdW-DF2": 2.33, "r²SCAN+rVV10 with spin–orbit coupling": 2.4}, "below_the_conduction_band_eV": {"HSE06": -0.13, "screened hybrid": 0.05, "r²SCAN+rVV10": -0.44, "rev-vdW-DF2": -0.52, "r²SCAN+rVV10 with spin–orbit coupling": -0.48}, "notes_on_the_results": {"caution": ["At the charge -2, r²SCAN+rVV10 has another shape or spin than HSE06, and rev-vdW-DF2 starts from that."]}}], "agreement_of_the_methods": "HSE06, r²SCAN+rVV10 and rev-vdW-DF2 agree on the sign of the formation energy from the elements, and span 1.12 eV, or 15% of the largest. HSE06, screened hybrid, r²SCAN+rVV10 and rev-vdW-DF2 agree on its charge at mid-gap. From the vacuum, the 4 functionals' (+1/0) levels span 0.10 eV, or 4% of HSE06's gap. From the vacuum, the 4 functionals' (0/-1) levels span 0.03 eV, or 1% of HSE06's gap. From the vacuum, the 4 functionals' (-1/-2) levels span 0.13 eV, or 5% of HSE06's gap.", "states": [{"charge": 1, "method": "HSE06", "net_spin_μB": 1, "structure": "One S lies 0.69 Å sideways from a site of Mo, with 4 S at 2.26 (×3) and 2.27 Å and 2 Mo at 2.57 Å. From it, that site's other neighbours are 2 S at 3.00 and 3.02 Å.", "largest_moments_μB": ["Mo 0.24", "Mo 0.24", "Mo 0.20", "Mo 0.19"], "Bader_charges_e": ["S +0.12"], "one_electron_levels_in_the_gap_eV": {"HSE06": ["0.14: up, filled, 70% on Mo, 30% on S", "1.04: up, empty, 55% on S, 45% on Mo", "2.12: up, empty, 61% on Mo, 39% on S", "2.31: up, empty, 51% on Mo, 49% on S", "2.42 (×2): up, empty, 57% on Mo, 43% on S", "0.88: down, empty, 68% on Mo, 32% on S", "1.42: down, empty, 53% on Mo, 47% on S", "2.28: down, empty, 52% on Mo, 48% on S", "2.32: down, empty, 53% on Mo, 47% on S"], "r²SCAN+rVV10 with spin–orbit coupling": ["0.08: filled", "0.41: empty", "0.65: empty", "0.88: empty", "1.61: empty", "1.71: empty", "1.77 (×2): empty", "1.87 (×2): empty"]}, "charge_correction_eV": 0.78, "nearest_atoms": ["S 0.00 0.00 0.01", "S 0.99 -1.29 1.56", "S -0.62 1.51 1.57", "S 0.99 -1.29 -1.56", "S -0.62 1.51 -1.56", "S -2.23 -1.29 1.55", "S -2.24 -1.29 -1.56", "Mo 2.54 -0.34 0.00", "Mo 0.98 2.37 0.00", "Mo -3.73 -0.40 0.00", "Mo -2.22 -3.03 0.00", "Mo -2.16 2.40 0.00", "Mo 1.00 -3.07 0.00", "S 2.52 1.46 1.59", "S 2.51 1.45 -1.58"], "next_states_found": [{"higher_by_eV": {"HSE06": 0.18}, "net_spin_μB": 3, "structure": "One S lies 0.83 Å along the normal from a site of Mo, with 3 S at 2.07 Å. From it, that site's other neighbours are 3 S at 2.95 Å."}, {"higher_by_eV": {"HSE06": 0.2}, "net_spin_μB": 1, "structure": "One S lies 0.88 Å along the normal from a site of Mo, with 3 S at 2.05 and 2.07 (×2) Å. From it, that site's other neighbours are 3 S at 2.94 and 2.99 (×2) Å. Its moments are opposed (a broken-symmetry state), so this isn't a true gap between multiplets."}]}, {"charge": 0, "method": "HSE06", "net_spin_μB": 0, "structure": "One S lies 0.71 Å sideways from a site of Mo, with 4 S at 2.26 Å and 2 Mo at 2.56 Å. From it, that site's other neighbours are 2 S at 2.98 Å.", "largest_moments_μB": ["Mo -0.20", "Mo 0.20", "Mo -0.10", "Mo 0.10"], "Bader_charges_e": ["S +0.12"], "one_electron_levels_in_the_gap_eV": {"HSE06": ["0.08 (×2): up, filled, 75% on S, 25% on Mo", "0.39: up, filled, 66% on Mo, 34% on S", "1.38: up, empty, 50% on Mo, 50% on S", "2.28: up, empty, 54% on Mo, 46% on S", "2.40: up, empty, 53% on Mo, 47% on S", "0.08 (×2): down, filled, 75% on S, 25% on Mo", "0.39: down, filled, 66% on Mo, 34% on S", "1.38: down, empty, 50% on Mo, 50% on S", "2.28: down, empty, 54% on Mo, 46% on S", "2.40: down, empty, 53% on Mo, 47% on S"], "r²SCAN+rVV10 with spin–orbit coupling": ["0.07 (×2): filled", "0.31 (×2): filled", "0.92 (×2): empty", "1.72 (×2): empty", "1.85 (×2): empty"]}, "nearest_atoms": ["S 0.00 0.00 0.00", "S -0.64 1.50 1.56", "S 0.98 -1.30 -1.56", "S -0.64 1.50 -1.56", "S 0.98 -1.30 1.56", "S -2.22 -1.28 1.53", "S -2.22 -1.28 -1.53", "Mo 2.53 -0.37 0.00", "Mo 0.95 2.38 0.00", "Mo -3.73 -0.39 0.00", "Mo -2.21 -3.04 0.00", "Mo -2.19 2.37 0.00", "Mo 0.96 -3.08 0.00", "S 2.49 1.44 1.58", "S 2.49 1.44 -1.58"], "next_states_found": [{"higher_by_eV": {"HSE06": 0.19}, "net_spin_μB": 2, "structure": "One S lies 0.67 Å sideways from a site of Mo, with 4 S at 2.25 (×2) and 2.27 (×2) Å and 2 Mo at 2.58 Å. From it, that site's other neighbours are 2 S at 3.01 Å."}]}, {"charge": -1, "method": "HSE06", "net_spin_μB": 1, "structure": "One S lies 0.69 Å sideways from a site of Mo, with 4 S at 2.26 Å and 2 Mo at 2.56 Å. From it, that site's other neighbours are 2 S at 2.97 Å.", "largest_moments_μB": ["Mo 0.36", "Mo 0.35", "S 0.12", "S 0.12", "Mo -0.08", "Mo -0.08"], "Bader_charges_e": ["S +0.15"], "one_electron_levels_in_the_gap_eV": {"HSE06": ["0.13: up, filled, 91% on S, 9% on Mo", "0.19: up, filled, 64% on S, 36% on Mo", "0.41: up, filled, 67% on Mo, 33% on S", "0.90: up, filled, 53% on S, 47% on Mo", "2.38: up, empty, 51% on Mo, 49% on S", "0.26: down, filled, 70% on S, 30% on Mo", "0.45: down, filled, 91% on S, 9% on Mo", "0.70: down, filled, 68% on Mo, 32% on S", "1.79: down, empty, 50% on Mo, 50% on S", "2.37: down, empty, 52% on Mo, 48% on S"], "r²SCAN+rVV10 with spin–orbit coupling": ["0.10: filled", "0.15: filled", "0.20: filled", "0.41 (×2): filled", "0.61: filled", "0.89: filled", "1.33: empty", "1.82 (×2): empty"]}, "charge_correction_eV": 0.79, "nearest_atoms": ["S 0.00 0.00 0.00", "S 0.98 -1.28 1.58", "S -0.62 1.49 1.58", "S 0.98 -1.28 -1.58", "S -0.62 1.49 -1.58", "S -2.19 -1.27 1.56", "S -2.19 -1.27 -1.56", "Mo 2.54 -0.36 0.00", "Mo 0.95 2.38 0.00", "Mo -3.71 -0.37 0.00", "Mo -2.18 -3.03 0.00", "Mo -2.17 2.38 0.00", "Mo 0.97 -3.07 0.00", "S 2.50 1.44 1.57", "S 2.50 1.44 -1.57"], "next_states_found": [{"higher_by_eV": {"HSE06": 0.27}, "net_spin_μB": 1, "structure": "One S lies 0.82 Å along the normal from a site of Mo, with 3 S at 2.06 Å. From it, that site's other neighbours are 3 S at 2.91, 2.95 and 3.00 Å."}]}, {"charge": -2, "method": "HSE06", "net_spin_μB": 0, "structure": "One S lies 0.73 Å along the normal from a site of Mo, with 3 S at 2.06 Å. From it, that site's other neighbours are 3 S at 2.92 Å.", "Bader_charges_e": ["S +0.27"], "one_electron_levels_in_the_gap_eV": {"HSE06": ["0.82: filled, 57% on S, 43% on Mo", "1.04 (×2): filled, 57% on S, 43% on Mo"], "r²SCAN+rVV10 with spin–orbit coupling": ["0.29 (×2): filled", "0.54 (×2): filled", "0.70 (×2): filled", "1.26 (×2): filled"]}, "charge_correction_eV": 3.19, "nearest_atoms": ["S 0.00 0.00 -0.76", "S 0.00 1.85 -1.66", "S 1.60 -0.93 -1.66", "S -1.60 -0.93 -1.66", "S -1.57 -0.91 1.53", "S 0.00 1.81 1.53", "S 1.57 -0.91 1.53", "Mo -1.55 2.71 0.00", "Mo 1.57 -2.70 0.00", "Mo 3.12 -0.01 0.00", "Mo 1.55 2.71 0.00", "Mo -3.12 -0.01 0.00", "Mo -1.57 -2.70 0.00", "S 3.10 1.79 -1.57", "S -3.10 1.79 -1.57", "S 0.00 -3.58 -1.57"], "next_states_found": [{"higher_by_eV": {"HSE06": 0.05}, "net_spin_μB": 0, "structure": "One S lies 0.65 Å sideways from a site of Mo, with 4 S at 2.25 Å and 2 Mo at 2.58 Å. From it, that site's other neighbours are 2 S at 2.96 Å."}, {"higher_by_eV": {"HSE06": 0.57}, "net_spin_μB": 2, "structure": "One S lies 0.69 Å sideways from a site of Mo, with 4 S at 2.25 Å and 2 Mo at 2.49 and 2.77 Å. From it, that site's other neighbours are 2 S at 2.97 Å."}]}], "lowest_neutral_shapes_of_the_search": [{"method": "r²SCAN+rVV10, roughly, in the small cell", "above_the_lowest_eV": 0.0, "net_spin_μB": 0, "structure": "One S lies 0.71 Å sideways from a site of Mo, with 4 S at 2.27 Å and 2 Mo at 2.58 Å. From it, that site's other neighbours are 2 S at 3.00 Å."}, {"method": "r²SCAN+rVV10, roughly, in the small cell", "above_the_lowest_eV": 0.54, "net_spin_μB": 2, "structure": "One S lies 0.82 Å along the normal and 0.09 Å sideways from a site of Mo, with 3 S at 2.05 (×2) and 2.17 Å. From it, that site's other neighbours are 3 S at 2.96 (×2) and 3.01 Å."}], "run_times": ["r²SCAN+rVV10 single point in our DFT code (48 atoms): 12 s on 4 vCPUs (AMD EPYC).", "r²SCAN+rVV10 rough relaxations of the search, up to eight in turn, in our DFT code, 16 runs (48 atoms): 40 to 627 s each on 4 vCPUs (AMD EPYC, Intel Xeon).", "relaxations with a learned potential, and not DFT (48 atoms): 7 s on one shared H100.", "relaxations with the learned potential PET-MAD, and not DFT (48 atoms): 72 s on 16 vCPUs (Intel Xeon).", "r²SCAN+rVV10 single point in our DFT code, 7 runs (108 atoms): 21 to 50 s each on 16 vCPUs (AMD EPYC).", "r²SCAN+rVV10 relaxation in our DFT code, 13 runs (108 atoms): 50 to 809 s each on 16 vCPUs (AMD EPYC, AMD EPYC 9755, Intel Xeon, Intel Xeon 6975P-C, Intel Xeon Platinum 8488C).", "HSE06 single point in our DFT code (108 atoms): 11 s on one H200.", "HSE06 relaxation in our DFT code, 13 runs (108 atoms): 132 to 2,619 s each on 16 vCPUs (AMD EPYC, AMD EPYC 9755, Intel Xeon, Intel Xeon 6975P-C, Intel Xeon Platinum 8259CL).", "HSE06 search for a lower electronic state in our DFT code, 6 runs (108 atoms): 467 to 1,497 s each on 32 vCPUs (AMD EPYC, Intel Xeon).", "r²SCAN+rVV10 search for a lower electronic state in our DFT code, 6 runs (108 atoms): 180 to 651 s each on 16 vCPUs (AMD EPYC, Intel Xeon).", "screened hybrid single point in our DFT code (108 atoms): 22 s on one H200.", "screened hybrid single point with a search for a lower electronic state in our DFT code, 5 runs (108 atoms): 32 to 242 s each on one H100.", "rev-vdW-DF2 single point in our DFT code (108 atoms): 20 s on 16 vCPUs (AMD EPYC).", "rev-vdW-DF2 relaxation with a search for a lower electronic state in our DFT code, 5 runs (108 atoms): 40 to 330 s each on 16 vCPUs (AMD EPYC, Intel Xeon).", "r²SCAN+rVV10 spin–orbit single point in our DFT code (108 atoms): 13 s on one H200.", "r²SCAN+rVV10 spin–orbit single point with a search for a lower electronic state in our DFT code, 5 runs (108 atoms): 16 to 32 s each on one H100."]}